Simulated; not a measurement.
{"formula": "Nb2NiS4", "space_group": "C2/m", "property": "band gap", "method": {"name": "HSE06, without phonons or spin–orbit coupling", "program": "dft", "known_error": "In our tests HSE06 left no gap in two magnets that are measured to have one of about 1 eV or more."}, "notes": ["The calculation keeps the crystal's symmetry, so it could miss a gap that needs orbitals or charges to order, or atoms to pair.", "The remaining notes are on the crystal's structure and ground state.", "Without a U, r²SCAN can turn an insulating sulfide or selenide with moments into a metal, as r²SCAN did GaV₄S₈ in our tests, though most such metals had no gap in HSE06 either.", "r²SCAN can give a metal moments that are too large, or that the real one lacks, and can choose the wrong order."], "caution": "The crystal's structure or ground state is in some doubt; see the notes after the results.", "structure": {"cell": {"a": 12.847, "b": 3.398, "c": 6.039, "beta": 116.61}, "sites": [["Ni", "2a", 0, 0, 0], ["Nb", "4i", 0.2577, 0, 0.3093], ["S", "4i", 0.1036, 0, 0.4426], ["S", "4i", 0.3674, 0, 0.0244]], "relaxed_in": "r²SCAN", "starting_structure": "a calculated one from the Alexandria database"}, "values": {"band_gap_eV": 0.0}, "ground_state": {"method": "r²SCAN", "program": "dft", "energy_above_hull_meV_per_atom": 88, "band_gap_eV": 0.0, "magnetic_order": "antiferromagnetic"}, "notes_on_the_results": {"notes": ["The remaining notes are on the crystal's structure and ground state.", "The crystal lies 88 meV per atom above another structure of this formula, one built by analogy with a form of CsNb₂S₄, in space group Pnnm.", "In its magnetic order, a distortion strains the crystal by up to 0.3%, which is averaged out in the structure that is given."]}, "run_times": {"this_property": ["HSE06 single point with band energies, 2 runs (14 atoms, 64 k-points, bands at 10 k-points, spin-polarised): 2.9 to 4.8 min each on 16 vCPUs (Intel Xeon).", "PBEsol+U single point, 5 runs (14 atoms, 18 k-points, spin-polarised): 15 to 26 s each on 4 vCPUs (Intel Xeon), summing to 98 s.", "PBEsol+U search for the lowest filling of the orbitals (14 atoms, 18 k-points, spin-polarised, light settings): 3.8 min on 4 vCPUs (Intel Xeon).", "Together these used 2.4 vCPU-hours."]}}